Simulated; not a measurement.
{"formula": "ThHfN2Se", "space_group": "P2_1/m", "property": "orbital make-up of the electronic states", "method": {"name": "r²SCAN, with Löwdin's projections of the states", "program": "our DFT code", "known_error": "In our tests on 61 crystals, our DFT code and VASP agreed within 0.05 eV on a centre and 1 point on a share nine times in ten, but another choice of orbitals often changes a share by 10 to 60% of itself, and typically moves a centre by 0.1 eV, or by 0.3 for an early metal's d and 0.7 for a metal's p."}, "notes": ["Our DFT code projects the states on free atoms' orbitals, made orthogonal by Löwdin's method, and our own script averages over energy, so counts and shares are approximate.", "A shell's centre is the mean energy of the middle 80% of its filled states, over all its element's atoms, and its marks are the means around their 10% and 90% points. Its count includes its share of the bonds, so a formally empty shell has one too.", "What a shell has below the lowest energy that is counted, as in the 2s bands of N, O and F, is left out, so its count can be short.", "Energies are from the valence-band top, and states are counted down to −12 eV. A shell may have gaps between its marks, so its centre is a mean and needn't be a level. Weight in a distant band can pull a mark far out, and the centre too.", "The shares of the highest filled and the lowest empty state are means over any states that are degenerate with them. Those within 0.3 eV can differ, since a flatter band nearby can outweigh that state.", "In reality the 5f states of Th are much changed by spin–orbit coupling and by correlation, which are left out, so their figures are only a rough guide.", "The rest of the states lies in shells that aren't named, such as most elements' outer s, or in no orbital, as between the atoms. Most metals' empty p shells aren't projected on, so their neighbours' counts and shares take in part of that weight.", "The d shell of Th is wide enough to take in part of the neighbours' states, so its weight in the filled states can be too high.", "The f shell of Th is empty in the free atom, so its count is mixed in from other states, and its weight in the filled states depends much on the projection.", "r²SCAN puts the empty f levels of Th too low, so their share of the lowest empty states can be too high.", "The remaining notes are on the crystal's structure and ground state.", "The gap in r²SCAN is typically 20 to 30% too narrow, by our tests."], "values": {"filled_shells": {"Th 6d": {"electrons_per_atom": 1.8, "centre_eV": -2.71, "lower_mark_eV": -6.4, "upper_mark_eV": -1.3}, "Th 5f": {"electrons_per_atom": 0.6, "centre_eV": -1.61, "lower_mark_eV": -4.0, "upper_mark_eV": -0.5}, "Hf 5d": {"electrons_per_atom": 2.1, "centre_eV": -2.85, "lower_mark_eV": -5.3, "upper_mark_eV": -1.4}, "N 2p": {"electrons_per_atom": 4.0, "centre_eV": -2.31, "lower_mark_eV": -3.9, "upper_mark_eV": -0.7}, "Se 4p": {"electrons_per_atom": 4.7, "centre_eV": -1.73, "lower_mark_eV": -3.2, "upper_mark_eV": -0.7}}, "shares_within_0.3_eV_of_the_valence_band_top_percent": {"N 2p": 53, "Se 4p": 32, "Th 5f": 7, "Hf 5d": 2, "Th 6d": 2, "the rest": 4}, "shares_within_0.3_eV_of_the_conduction_band_bottom_percent": {"Th 6d": 31, "Hf 5d": 25, "Th 5f": 24, "N 2p": 6, "Se 4p": 2, "the rest": 13}, "shares_of_the_highest_filled_state_percent": {"N 2p": 54, "Se 4p": 33, "Th 5f": 9, "the rest": 3}, "shares_of_the_lowest_empty_state_percent": {"Th 6d": 37, "Hf 5d": 23, "Th 5f": 17, "N 2p": 8, "Se 4p": 2, "the rest": 14}}, "structure": {"cell": {"a": 7.193, "b": 4.138, "c": 7.718, "beta": 117.47}, "sites": [["Th", "2e", 0.2301, 0.25, 0.0512], ["Hf", "2e", 0.6868, 0.25, 0.5553], ["N", "2e", 0.3655, 0.25, 0.4025], ["N", "2e", 0.8627, 0.25, 0.8644], ["Se", "2e", 0.7379, 0.25, 0.2381]], "relaxed_in": "r²SCAN", "starting_structure": "a calculated one from the Alexandria database"}, "ground_state": {"method": "r²SCAN", "program": "our DFT code", "energy_above_hull_meV_per_atom": 44, "magnetic_order": "none"}, "notes_on_the_results": {"notes": ["These states are calculated without spin–orbit coupling, which would split Hf 5d, Se 4p, Th 5f and Th 6d."]}, "run_times": {"this_property": ["Our DFT code, r²SCAN single point with density of states (10 atoms, 96 k-points, 1,008-point k-mesh for the density of states): 39 s on 16 vCPUs (Intel Xeon)."]}}